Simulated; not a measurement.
{"formula": "Tl3HoI6", "space_group": "C2", "property": "effective masses", "method": {"name": "r²SCAN+rVV10 without spin–orbit coupling or phonons, as the bare bands' conductivity masses, averaged over each edge's carriers at 300 K", "program": "Our DFT code and BoltzTraP2 26.3.1", "known_error": "Without spin–orbit coupling, masses in compounds of Tl, Pb, Bi, Po or At can be far off, and in our tests on two lead chalcogenides were about four times the measured ones or more."}, "notes": ["A carrier's mass is the harmonic mean over directions.", "The distance to the next band is the least at one k-point, among the states within 0.1 eV of the edge.", "Spin–orbit coupling on its heavy atoms can change the masses markedly.", "Real 4f levels, which are left out, can lie within the gap, and then take the place of a band edge.", "Coordinates of k are in the reciprocal axes of the conventional cell.", "The remaining notes are on the crystal's structure and ground state.", "Ho is calculated as trivalent, with its 4f electrons held in the core, so their moment and levels are left out. Its PAW file is pslibrary's, regenerated with an added f projector that was set by agreement with VASP.", "The gap in r²SCAN+rVV10 is usually too narrow, but the 4f levels that are left out, above all Pr's and Tb's, can really lie inside a wide gap, and make the real one narrower still.", "With spin–orbit coupling a gap in r²SCAN+rVV10 is usually too narrow, so it needn't be nearer the real one than the gap without.", "The ground state's values with spin–orbit coupling are our DFT code's without it, plus the changes that VASP finds in r²SCAN, since our DFT code can't add it with our PAW files that hold 4f electrons in the core."], "caution": "The crystal's structure or ground state is in some doubt; see the notes after the results.", "values": {"electron_mass_mₑ": 0.61, "electron_masses_by_direction_mₑ": {"along b": 0.54, "at 17° from a": 0.6, "at 17° from the normal to the ab plane": 0.71}, "electron_density_of_states_mass_mₑ": 0.59, "effective_density_of_conduction_states_at_300_K_per_cm3": 1.1e+19, "conduction_bottom_at": "Γ", "distance_to_the_next_conduction_band_eV": 0.47, "hole_mass_mₑ": 0.67, "hole_masses_by_direction_mₑ": {"along b": 0.48, "at 2° from the normal to the bc plane": 0.59, "at 2° from c": 1.4}, "hole_density_of_states_mass_mₑ": 0.69, "effective_density_of_valence_states_at_300_K_per_cm3": 1.4e+19, "valence_top_at": "zone-boundary point k = (0, 1, 0)", "distance_to_the_next_valence_band_eV": 0.35}, "structure": {"cell": {"a": 8.293, "b": 14.606, "c": 7.887, "beta": 112.9}, "sites": [["Tl", "2a", 0, 0, 0], ["Tl", "2a", 0, 0.3414, 0], ["Tl", "2b", 0, 0.8465, 0.5], ["Ho", "2a", 0, 0.6691, 0], ["I", "4c", 0.2131, 0.6677, 0.7638], ["I", "4c", 0.2428, 0.8129, 0.2453], ["I", "4c", 0.2348, 0.5263, 0.2509]], "relaxed_in": "r²SCAN+rVV10", "starting_structure": "a calculated one, made by putting other elements into a structure from the Materials Project or the Crystallography Open Database and relaxing it with the learned potential PET-OMat"}, "ground_state": {"method": "r²SCAN+rVV10", "program": "our DFT code", "energy_above_hull_meV_per_atom": 31, "magnetic_order_without_4f_moments": "none"}, "notes_on_the_results": {"notes": ["The remaining notes are on the crystal's structure and ground state.", "The ground state's band edges weren't searched for again with spin–orbit coupling, so its gap with that may be too wide."]}, "run_times": {"this_property": ["Our DFT code, r²SCAN+rVV10 single point with band energies, 5 runs (10 atoms, 3×3×3 k-mesh): from 17 s (bands at 39 k-points) to 59 s (bands at 320 k-points) on 16 vCPUs (Intel Xeon), summing to 3.6 min.", "Our DFT code, r²SCAN+rVV10 single point with band energies (10 atoms, 3×3×3 k-mesh, bands at 5 k-points): 22 s on 4 vCPUs (Intel Xeon).", "BoltzTraP2, band interpolation and Boltzmann transport (10 atoms, 4 bands, 538 irreducible k-points): 15 s on 4 vCPUs (AMD EPYC).", "Together these used 60 vCPU-minutes."]}}